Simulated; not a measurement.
{"formula": "CuAlS2", "space_group": "I-42d", "property": "band gap under pressure", "method": {"name": "r²SCAN, from cells of slightly less and more volume with the shape and atoms relaxed, at 0 K", "program": "dft", "known_error": "In our tests of r²SCAN on nine mostly stiff crystals without moments, the gap's dE/d ln V was on average 1.0 eV from the measured one and its dE/dP 7 meV per GPa, though a soft crystal's error per GPa can be many times that."}, "notes": ["The remaining notes are on the crystal's structure and ground state.", "r²SCAN puts Cu's and Ag's filled d levels too high, so such a compound's gap is typically 0.6 to 1.1 eV too narrow, and can close."], "caution": "Some of these results are doubtful; see the notes after them.", "structure": {"cell": {"a": 5.294, "c": 10.478}, "sites": [["Cu", "4a", 0, 0, 0], ["Al", "4b", 0, 0, 0.5], ["S", "8d", 0.2568, 0.25, 0.125]], "relaxed_in": "r²SCAN", "starting_structure": "a measured one from the Crystallography Open Database"}, "values": {"gap_slope_with_pressure_meV_per_GPa": null, "gap_slope_with_log_volume_eV": null, "least_direct_gap_slope_with_log_volume_eV": null, "hydrostatic_bulk_modulus_GPa": 88.3}, "measured": ["The measured bulk modulus is 99 GPa, at 300 K, by x-ray diffraction (quoted by Yu et al., Chalcogenide Letters, 2019).", "Crystals usually soften as they warm, so a modulus that is measured at room temperature tends to lie below the true one at 0 K.", "Measured: bulk modulus 94 GPa (chalcopyrite)."], "ground_state": {"method": "r²SCAN", "program": "dft", "energy_above_hull_meV_per_atom": 0, "band_gap_eV": 2.28, "magnetic_order": "none"}, "notes_on_the_results": {"notes": ["With 2% less and more volume (steps of 0.02 in ln V), and the shape and atoms relaxed, the pressure changes by +1.85 and −1.68 GPa, which is a bulk modulus of 88.3 GPa. Each 1% of volume changes a by 0.36% and c by 0.28%.", "The r²SCAN gap changes by −20 meV when squeezed and by −105 meV when stretched. Those make no single slope. The squeezed side alone gives a dE/d ln V of 0.98 eV and the stretched side −5.25, and neither counts as a result.", "The least direct gap changes by −20 meV when squeezed and by −105 meV when stretched. Those make no single slope. The squeezed side alone gives a dE/d ln V of 0.98 eV and the stretched side −5.25, and neither counts as a result."]}, "run_times": {"this_property": ["r²SCAN relaxation in a fixed cell, 5 runs (8 atoms, 245 k-points): from 10 s (1 step) to 35 s (3 steps) on 4 vCPUs (AMD EPYC), summing to 1.8 min.", "r²SCAN single point with band energies, 3 runs (8 atoms, 75 k-points, bands at 40 k-points): 7 to 13 s each on 4 vCPUs (AMD EPYC), summing to 31 s.", "Together these used 9.3 vCPU-minutes."]}}